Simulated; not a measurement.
{"formula": "NdMoO4Cl", "space_group": "Pbam", "property": "effective masses", "method": {"name": "r²SCAN without spin–orbit coupling or phonons, as the bare bands' conductivity masses, averaged over each edge's carriers at 300 K", "program": "Our DFT code and BoltzTraP2 26.3.1", "known_error": "We have no test with 4f electrons in the core, and in our tests against HSE06 with spin–orbit coupling, r²SCAN's mean masses were 8% off for the electrons of 12 semiconductors and 13% off for the holes of nine, which were mostly too light."}, "notes": ["A carrier's mass is the harmonic mean over directions.", "The distance to the next band is the least at one k-point, among the states within 0.1 eV of the edge.", "Real 4f levels, which are left out, can lie within the gap, and then take the place of a band edge.", "Values are capped at 50 mₑ. A heavier mass is only rough, and the interpolation's noise can make it far too light.", "Coordinates of k are in the reciprocal axes of the conventional cell.", "The remaining notes are on the crystal's structure and ground state.", "Nd is calculated as trivalent, with its 4f electrons held in the core, so their moment and levels are left out. Its PAW file is pslibrary's, regenerated with an added f projector that was set by agreement with VASP.", "The gap in r²SCAN is usually too narrow, but the 4f levels that are left out, above all Pr's and Tb's, can really lie inside a wide gap, and make the real one narrower still."], "values": {"electron_mass_mₑ": 2.5, "electron_masses_by_direction_mₑ": {"along c": 1.6, "along a": 1.7, "along b": "over 50"}, "electron_density_of_states_mass_mₑ": 3.6, "effective_density_of_conduction_states_at_300_K_per_cm3": 1.7e+20, "conduction_bottom_at": "zone-boundary point k = (0.5, 0, 0)", "distance_to_the_next_conduction_band_eV": 0.0, "hole_mass_mₑ": 2.0, "hole_masses_by_direction_mₑ": {"along a": 0.66, "along b": "over 50", "along c": "over 50"}, "hole_density_of_states_mass_mₑ": 5.9, "effective_density_of_valence_states_at_300_K_per_cm3": 3.6e+20, "valence_top_at": "zone-boundary point k = (0, 0, 0.5)", "distance_to_the_next_valence_band_eV": 0.0}, "structure": {"cell": {"a": 6.964, "b": 20.019, "c": 7.475}, "sites": [["Nd", "4g", 0.0257, 0.1116, 0], ["Nd", "4h", 0.2294, 0.8604, 0.5], ["Mo", "4g", 0.0821, 0.318, 0], ["Mo", "4h", 0.2114, 0.0681, 0.5], ["O", "4g", 0.0413, 0.2319, 0], ["O", "4g", 0.1394, 0.6418, 0], ["O", "4h", 0.0587, 0.6026, 0.5], ["O", "4h", 0.2261, 0.9809, 0.5], ["O", "8i", 0.0693, 0.0965, 0.316], ["O", "8i", 0.2292, 0.3436, 0.1838], ["Cl", "4g", 0.244, 0.9917, 0], ["Cl", "4h", 0.045, 0.2425, 0.5]], "relaxed_in": "r²SCAN", "starting_structure": "a calculated one from the Materials Project"}, "ground_state": {"method": "r²SCAN", "program": "our DFT code", "energy_above_hull_meV_per_atom": 0, "magnetic_order_without_4f_moments": "none"}, "notes_on_the_results": {"notes": ["Electrons, whose edge lies at the zone-boundary point k = (0.5, 0, 0): 1.59 mₑ along c, 1.72 along a and 150 along b, with a harmonic mean of 2.46. Their density-of-states mass, with all bands and valleys, is 3.59 mₑ. Two bands meet at the edge, to within 5 meV.", "Holes, whose edge lies at the zone-boundary point k = (0, 0, 0.5): 0.66 mₑ along a, 55 along b and 4500 along c, with a harmonic mean of 1.96. Their density-of-states mass, with all bands and valleys, is 5.86 mₑ. At the edge's own wavevector, the next band lies 0.02 eV lower. Among the states within 0.1 eV of the edge, that vertical distance falls to zero."]}, "run_times": {"this_property": ["Our DFT code, r²SCAN single point with band energies, 6 runs (56 atoms, 12 k-points): from 14 s (bands at 1 k-point) to 2.7 min (bands at 320 k-points) on 16 vCPUs (AMD EPYC), summing to 8.9 min.", "BoltzTraP2, band interpolation and Boltzmann transport (56 atoms, 16 bands, 316 irreducible k-points): 4 s on 4 vCPUs (Intel Xeon).", "Together these used 2.4 vCPU-hours."]}}